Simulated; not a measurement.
{"series": "Responses to fields and strains: Al0.67Sc0.33N with 4 X on cation sites, in a cell of 48 formula units, as a film at -3% strain", "what_changes": "the element X", "about": "These values are gathered from the members' own records, and the series may have further members that aren't given here. A pair of members is compared in the methods that have both. The methods disagree on it if two put it in opposite orders, each by more than any stated margin, and it's otherwise too close to tell if one is within that margin. Signs are counted likewise. A percentage is null where the mean size is within the margin. Agreement between methods doesn't show that they're right.", "quantities": [{"quantity": "the wurtzite phase's static permittivity along c", "methods_and_checks": ["DFT, for one domain at 0 K, from structures that the learned potential PET-MAD proposed. Each functional has its own relaxations. Against measurements, the static permittivity of stress-free cells in r²SCAN+rVV10 had errors of −35 to +15% (9 values) in AlN and its alloys."], "members": [{"member": "B", "r²SCAN+rVV10": 13.64, "r²SCAN": 13.47, "PBEsol": 14.77, "LDA": 15.04}, {"member": "Y", "r²SCAN+rVV10": 12.37, "r²SCAN": 12.38, "PBEsol": 13.2, "LDA": 13.05}, {"member": "La", "r²SCAN+rVV10": 13.88, "r²SCAN": 13.86, "PBEsol": 14.8, "LDA": 14.71}, {"member": "Ga", "r²SCAN+rVV10": 11.25, "r²SCAN": 11.28, "PBEsol": 11.95, "LDA": 11.74}], "agreement": {"margin": 0.05, "all methods": {"on_each_member's_sign": {"agree": 4, "disagree": 0}, "on_each_pair's_order": {"agree": 5, "disagree": 1}}, "r²SCAN against r²SCAN+rVV10": {"on_each_member's_sign": {"agree": 4, "disagree": 0}, "on_each_pair's_order": {"agree": 6, "disagree": 0}, "mean_difference": -0.0375, "mean_absolute_difference_as_percent_of_the_mean_size": 0.4, "mean_absolute_difference_in_changes_between_members_as_percent_of_their_mean_size": 6.9}, "PBEsol against r²SCAN+rVV10": {"on_each_member's_sign": {"agree": 4, "disagree": 0}, "on_each_pair's_order": {"agree": 5, "disagree": 0, "too_close_to_tell": 1}, "mean_difference": 0.895, "mean_absolute_difference_as_percent_of_the_mean_size": 7.0, "mean_absolute_difference_in_changes_between_members_as_percent_of_their_mean_size": 15.1}, "LDA against r²SCAN+rVV10": {"on_each_member's_sign": {"agree": 4, "disagree": 0}, "on_each_pair's_order": {"agree": 5, "disagree": 1}, "mean_difference": 0.85, "mean_absolute_difference_as_percent_of_the_mean_size": 6.6, "mean_absolute_difference_in_changes_between_members_as_percent_of_their_mean_size": 31.4}}}, {"quantity": "the wurtzite phase's e33, in C/m²", "methods_and_checks": ["DFT, for one domain at 0 K, from structures that the learned potential PET-MAD proposed. Each functional has its own relaxations. Against measurements, the constants e of stress-free cells in r²SCAN+rVV10 had errors of −13 to +24% (14 values) in AlN and its alloys."], "members": [{"member": "B", "r²SCAN+rVV10": 1.46, "r²SCAN": 1.49, "PBEsol": 1.53, "LDA": 1.47}, {"member": "Y", "r²SCAN+rVV10": 1.75, "r²SCAN": 1.66, "PBEsol": 1.86, "LDA": 1.99}, {"member": "La", "r²SCAN+rVV10": 1.72, "r²SCAN": 1.63, "PBEsol": 1.84, "LDA": 1.98}, {"member": "Ga", "r²SCAN+rVV10": 1.42, "r²SCAN": 1.34, "PBEsol": 1.46, "LDA": 1.58}], "agreement": {"margin": 0.015, "all methods": {"on_each_member's_sign": {"agree": 4, "disagree": 0}, "on_each_pair's_order": {"agree": 4, "disagree": 1, "too_close_to_tell": 1}}, "r²SCAN against r²SCAN+rVV10": {"on_each_member's_sign": {"agree": 4, "disagree": 0}, "on_each_pair's_order": {"agree": 6, "disagree": 0}, "mean_difference": -0.0575, "mean_absolute_difference_as_percent_of_the_mean_size": 4.6, "mean_absolute_difference_in_changes_between_members_as_percent_of_their_mean_size": 29.6}, "PBEsol against r²SCAN+rVV10": {"on_each_member's_sign": {"agree": 4, "disagree": 0}, "on_each_pair's_order": {"agree": 6, "disagree": 0}, "mean_difference": 0.085, "mean_absolute_difference_as_percent_of_the_mean_size": 5.4, "mean_absolute_difference_in_changes_between_members_as_percent_of_their_mean_size": 22.4}, "LDA against r²SCAN+rVV10": {"on_each_member's_sign": {"agree": 4, "disagree": 0}, "on_each_pair's_order": {"agree": 4, "disagree": 1, "too_close_to_tell": 1}, "mean_difference": 0.168, "mean_absolute_difference_as_percent_of_the_mean_size": 10.6, "mean_absolute_difference_in_changes_between_members_as_percent_of_their_mean_size": 66.4}}}, {"quantity": "the wurtzite phase's d33 with its plane clamped, in pm/V", "methods_and_checks": ["DFT, for one domain at 0 K, from structures that the learned potential PET-MAD proposed. Each functional has its own relaxations. Against measurements, the constants d of stress-free cells in r²SCAN+rVV10 had errors of −22 to +28% (9 values) in AlN and its alloys."], "members": [{"member": "B", "r²SCAN+rVV10": 5.81, "r²SCAN": 5.91, "PBEsol": 6.72, "LDA": 6.38}, {"member": "Y", "r²SCAN+rVV10": 6.77, "r²SCAN": 6.42, "PBEsol": 7.88, "LDA": 8.18}, {"member": "La", "r²SCAN+rVV10": 6.65, "r²SCAN": 6.3, "PBEsol": 7.67, "LDA": 7.96}, {"member": "Ga", "r²SCAN+rVV10": 4.8, "r²SCAN": 4.5, "PBEsol": 5.33, "LDA": 5.61}], "agreement": {"margin": 0.05, "all methods": {"on_each_member's_sign": {"agree": 4, "disagree": 0}, "on_each_pair's_order": {"agree": 6, "disagree": 0}}, "r²SCAN against r²SCAN+rVV10": {"on_each_member's_sign": {"agree": 4, "disagree": 0}, "on_each_pair's_order": {"agree": 6, "disagree": 0}, "mean_difference": -0.225, "mean_absolute_difference_as_percent_of_the_mean_size": 4.6, "mean_absolute_difference_in_changes_between_members_as_percent_of_their_mean_size": 20.7}, "PBEsol against r²SCAN+rVV10": {"on_each_member's_sign": {"agree": 4, "disagree": 0}, "on_each_pair's_order": {"agree": 6, "disagree": 0}, "mean_difference": 0.893, "mean_absolute_difference_as_percent_of_the_mean_size": 14.9, "mean_absolute_difference_in_changes_between_members_as_percent_of_their_mean_size": 27.4}, "LDA against r²SCAN+rVV10": {"on_each_member's_sign": {"agree": 4, "disagree": 0}, "on_each_pair's_order": {"agree": 6, "disagree": 0}, "mean_difference": 1.03, "mean_absolute_difference_as_percent_of_the_mean_size": 17.1, "mean_absolute_difference_in_changes_between_members_as_percent_of_their_mean_size": 44.7}}}, {"quantity": "the wurtzite phase's thickness coupling kt², in %", "methods_and_checks": ["DFT, for one domain at 0 K, from structures that the learned potential PET-MAD proposed. Each functional has its own relaxations. Against measurements, the coupling of stress-free cells in r²SCAN+rVV10 had errors of −4 to +94% (7 values) in AlN and its alloys."], "members": [{"member": "B", "r²SCAN+rVV10": 6.6, "r²SCAN": 6.9, "PBEsol": 7.3, "LDA": 6.6}, {"member": "Y", "r²SCAN+rVV10": 9.7, "r²SCAN": 8.9, "PBEsol": 11.1, "LDA": 12.3}, {"member": "La", "r²SCAN+rVV10": 8.5, "r²SCAN": 7.7, "PBEsol": 9.7, "LDA": 10.8}, {"member": "Ga", "r²SCAN+rVV10": 6.4, "r²SCAN": 5.7, "PBEsol": 6.9, "LDA": 7.9}], "agreement": {"margin": 0.15, "all methods": {"on_each_member's_sign": {"agree": 4, "disagree": 0}, "on_each_pair's_order": {"agree": 5, "disagree": 1}}, "r²SCAN against r²SCAN+rVV10": {"on_each_member's_sign": {"agree": 4, "disagree": 0}, "on_each_pair's_order": {"agree": 6, "disagree": 0}, "mean_difference": -0.5, "mean_absolute_difference_as_percent_of_the_mean_size": 8.3, "mean_absolute_difference_in_changes_between_members_as_percent_of_their_mean_size": 28.8}, "PBEsol against r²SCAN+rVV10": {"on_each_member's_sign": {"agree": 4, "disagree": 0}, "on_each_pair's_order": {"agree": 6, "disagree": 0}, "mean_difference": 0.95, "mean_absolute_difference_as_percent_of_the_mean_size": 12.2, "mean_absolute_difference_in_changes_between_members_as_percent_of_their_mean_size": 27.1}, "LDA against r²SCAN+rVV10": {"on_each_member's_sign": {"agree": 4, "disagree": 0}, "on_each_pair's_order": {"agree": 5, "disagree": 1}, "mean_difference": 1.6, "mean_absolute_difference_as_percent_of_the_mean_size": 20.5, "mean_absolute_difference_in_changes_between_members_as_percent_of_their_mean_size": 72.9}}}, {"quantity": "the wurtzite phase's C33, in GPa", "methods_and_checks": ["DFT, for one domain at 0 K, from structures that the learned potential PET-MAD proposed. Each functional has its own relaxations. Against measurements, the stiffness of stress-free cells in r²SCAN+rVV10 had errors of −16 to +14% (19 values) in AlN and its alloys."], "members": [{"member": "B", "r²SCAN+rVV10": 252.0, "r²SCAN": 252.0, "PBEsol": 228.0, "LDA": 231.0}, {"member": "Y", "r²SCAN+rVV10": 258.0, "r²SCAN": 259.0, "PBEsol": 236.0, "LDA": 243.0}, {"member": "La", "r²SCAN+rVV10": 259.0, "r²SCAN": 259.0, "PBEsol": 240.0, "LDA": 249.0}, {"member": "Ga", "r²SCAN+rVV10": 296.0, "r²SCAN": 298.0, "PBEsol": 274.0, "LDA": 282.0}], "agreement": {"margin": 1.5, "all methods": {"on_each_member's_sign": {"agree": 4, "disagree": 0}, "on_each_pair's_order": {"agree": 5, "disagree": 0, "too_close_to_tell": 1}}, "r²SCAN against r²SCAN+rVV10": {"on_each_member's_sign": {"agree": 4, "disagree": 0}, "on_each_pair's_order": {"agree": 5, "disagree": 0, "too_close_to_tell": 1}, "mean_difference": 0.75, "mean_absolute_difference_as_percent_of_the_mean_size": 0.3, "mean_absolute_difference_in_changes_between_members_as_percent_of_their_mean_size": 5.3}, "PBEsol against r²SCAN+rVV10": {"on_each_member's_sign": {"agree": 4, "disagree": 0}, "on_each_pair's_order": {"agree": 5, "disagree": 0, "too_close_to_tell": 1}, "mean_difference": -21.8, "mean_absolute_difference_as_percent_of_the_mean_size": 8.2, "mean_absolute_difference_in_changes_between_members_as_percent_of_their_mean_size": 11.3}, "LDA against r²SCAN+rVV10": {"on_each_member's_sign": {"agree": 4, "disagree": 0}, "on_each_pair's_order": {"agree": 5, "disagree": 0, "too_close_to_tell": 1}, "mean_difference": -15.0, "mean_absolute_difference_as_percent_of_the_mean_size": 5.6, "mean_absolute_difference_in_changes_between_members_as_percent_of_their_mean_size": 25.6}}}]}